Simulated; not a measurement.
{"formula": "V3SeI7", "space_group": "P1", "property": "relaxed structure and formation energy", "method": {"name": "r²SCAN+U+rVV10 (U = 1 eV on V)", "program": "our DFT code", "known_error": "On oxides and halides with a U in our tests, it missed measured formation enthalpies by 0.03 eV per atom and volumes by 2% on average. Its competing phases and elements may have used any of our builds. Put on one zero, their energies agreed within 0.13 meV per atom in nine of ten, but about one magnetic run in fifty ended in another state."}, "notes": ["A learned potential took the relaxation's first steps, and DFT finished it. No distortion of lower symmetry was looked for, except any that an order of spins or orbitals brings, so the crystal may be unstable against one.", "The values with spin–orbit coupling rest on a further run, with no atom moved and the spins started along c. All the others leave it out. In our tests on six compounds, our DFT code and VASP differed by 0.01 eV per atom on average in the coupling's effect on the formation energy.", "The hull is built from a list of measured and predicted phases of these elements, in the same method. Most of those were relaxed by a learned potential and then loosely by DFT, which in a few left the potential's cell as it was.", "The energies of the metals with a U, and of O₂, F₂ and Cl₂, each have a shift that is fitted to measured formation enthalpies.", "A label such as V1 counts that element's sites, in the structure's order.", "In our tests on five chlorides and bromides, the gap in r²SCAN with a U was up to 1.5 eV too narrow.", "With spin–orbit coupling a gap in r²SCAN+U+rVV10 is usually too narrow, so it needn't be nearer the real one than the gap without.", "r²SCAN+U+rVV10 can choose the wrong magnetic order, or give one to a crystal that really has none.", "With a U, an order of the d orbitals can distort a crystal far more than it really does."], "caution": "Some of these results are doubtful; see the notes after them.", "values": {"formation_energy_eV_per_atom": -0.579, "energy_above_hull_meV_per_atom": 56, "band_gap_eV": 0.57, "gap_is_direct": false, "least_direct_gap_eV": 0.64, "density_g_per_cm3": 5.25, "volume_Å3_per_atom": 32.22, "magnetic_order": "ferromagnetic", "kind_of_order_is_decided_in_this_method": false, "net_moment_μB_per_formula_unit": 6.0, "formation_energy_with_spin_orbit_eV_per_atom": -0.566, "band_gap_with_spin_orbit_eV": 0.32, "dimensions_of_bonding": 2, "is_polar": true, "nearest_neighbours_Å": {"V–Se": 2.44, "V–I": 2.73}, "neighbours": {"V1, V2 and V3": "1 Se at 2.44 to 2.61 Å and 5 I at 2.73 to 2.91 Å [VSeI₅ octahedron, angles 85 to 98°]", "Se": "3 V (1 at 2.44, 1 at 2.57 and 1 at 2.61 Å)", "I1, I2, I3, I4, I5 and I6": "2 V at 2.73 to 2.83 Å (85 to 96° apart)", "I7": "3 V (1 at 2.85, 1 at 2.87 and 1 at 2.91 Å)"}, "shortest_distances_of_other_pairs_Å": {"V–V": 3.71}, "lowest_mixture_of_other_formulas": [{"formula": "VI2", "space_group": "P-3m1", "share_of_atoms": 0.545, "formation_energy_eV_per_atom": -0.774, "structure_is_from": "the Materials Project"}, {"formula": "VI3", "space_group": "P-1", "share_of_atoms": 0.364, "formation_energy_eV_per_atom": -0.585, "structure_is_by_analogy": true}, {"formula": "Se", "share_of_atoms": 0.091}], "energy_above_that_mixture_meV_per_atom": 56}, "structure": {"cell": {"a": 6.594, "b": 7.835, "c": 7.887, "alpha": 60.44, "beta": 89.31, "gamma": 89.41}, "sites": [["V", "1a", 0, 0, 0], ["V", "1a", 0.0056, 0.4836, 0.5144], ["V", "1a", 0.0139, 0.4768, 0.9932], ["Se", "1a", 0.2062, 0.3265, 0.8336], ["I", "1a", 0.2371, 0.8218, 0.3329], ["I", "1a", 0.2397, 0.8216, 0.8426], ["I", "1a", 0.2432, 0.3218, 0.3387], ["I", "1a", 0.7523, 0.1589, 0.1676], ["I", "1a", 0.7555, 0.6511, 0.6709], ["I", "1a", 0.7572, 0.1573, 0.6762], ["I", "1a", 0.76, 0.6537, 0.1702]], "relaxed_in": "r²SCAN+U+rVV10 (U = 1 eV on V)", "before_relaxation": {"source": "a calculated one, made by putting other elements into a structure from the Materials Project or the Crystallography Open Database and relaxing it with the learned potential PET-OMat", "space_group": "P3m1", "cell": {"a": 7.772, "c": 7.24}, "sites": [["V", "3d", 0.1474, 0.8526, 0], ["Se", "1a", 0, 0, 0.2087], ["I", "1b", "1/3", "2/3", 0.7947], ["I", "3d", 0.4985, 0.5015, 0.2071], ["I", "3d", 0.8358, 0.1642, 0.7594]]}}, "notes_on_the_results": {"notes": ["Opposed spins lay about as low or lower in the rougher runs, and that order may not have been relaxed in the structure by which parallel spins then gained, so the kind of order isn't decided.", "The crystal's relaxation began in space group P3m1 with 11 atoms in the primitive cell, and didn't keep that symmetry.", "Through its 1 Se and 5 I, each V shares edges with 4 V.", "The strongest bonds, judged by their lengths, form layers, and the shortest contact between those is I–I at 4.03 Å.", "The formation energy is relative to V's fitted energy, trigonal Se and solid I₂.", "Another structure of this formula, one built by analogy in space group P6_3mc, lies 2 meV per atom above the crystal, which counts as a tie, and has nearly the same volume.", "Relaxing the crystal in its magnetic order failed or led to another order, so its structure is not its own minimum.", "Occupations of the d shells' natural orbitals, out of 1 for each spin, with U = 1 eV on V: V1, majority 0.99, 0.98, 0.43, 0.31, 0.23 and minority 0.24, 0.23, 0.09, 0.05 × 2; V2, majority 0.99, 0.98, 0.43, 0.32, 0.21 and minority 0.24, 0.23, 0.09, 0.05 × 2; V3, majority 0.99, 0.98, 0.43, 0.30, 0.23 and minority 0.25, 0.21, 0.08, 0.05 × 2.", "The electrons with a U may settle in several states, and this is the lowest that a search found in this cell. The orbitals with a U have less symmetry than the starting structure, and the atoms were free to follow.", "The band gap is indirect, from a point near k = (0.27, 0.06, −0.13) to a point near k = (−0.31, 0.5, 0.03). Both edges of the gap belong to the majority spin. The least direct gap within one spin lies at a point near k = (0.43, 0.05, −0.17). Here k is in the reciprocal axes of the conventional cell."]}, "run_times": {"relaxation_and_ground_state": ["Our DFT code, r²SCAN+U+rVV10 single point, 5 runs (11 atoms): from 15 s (80 k-points, light settings) to 45 s (80 k-points, spin-polarised, light settings) on 4 vCPUs (Intel Xeon), summing to 2.7 min.", "Our DFT code, r²SCAN+U+rVV10 single point, 41 runs: from 13 s (11 atoms, 36 k-points, spin-polarised) to 8.4 min (22 atoms, 75 k-points, spin-polarised) on 16 vCPUs, summing to 44 min.", "Our DFT code, r²SCAN+U+rVV10 search for the lowest filling of the orbitals, 2 runs (11 atoms, spin-polarised, light settings): 99 s (8 k-points) and 2.1 min (9 k-points) on 4 vCPUs (Intel Xeon).", "Our DFT code, r²SCAN+U+rVV10 search for the lowest filling of the orbitals (22 atoms, 6 k-points, spin-polarised, light settings): 4.0 min on 16 vCPUs (AMD EPYC).", "Our DFT code, r²SCAN+U+rVV10 relaxation, 13 runs (spin-polarised): from 15 s (11 atoms, 150 k-points, 2 steps) to 17 min (22 atoms, 75 k-points, 6 steps) on 16 vCPUs, summing to 69 min.", "Our DFT code, r²SCAN+U+rVV10 single point with band energies, 5 runs (11 atoms, spin-polarised): from 31 s (36 k-points, bands at 19 k-points) to 2.6 min (120 k-points, bands at 98 k-points) on 16 vCPUs (Intel Xeon), summing to 8.9 min.", "Our DFT code, r²SCAN+U+rVV10+SOC single point with band energies, 2 runs (11 atoms, 36 k-points): 2.1 min (bands at 19 k-points) and 3.1 min (with a search for the band edges over many further k-points) on 16 vCPUs (Intel Xeon).", "Together these used 35 vCPU-hours."]}}